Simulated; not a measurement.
{"formula": "Ti5Si4", "space_group": "P4_12_12", "property": "pair of antisites", "of": {"defect": "Si and Ti on each other's sites", "ends_as": "another defect, in which an exchanged atom lies far from the site that it was given", "charge": 0}, "method": {"name": "r²SCAN supercell, relaxed in a fixed cell", "program": "dft", "known_error": "It wasn't checked against measurement; in seven tests a larger cell changed it by up to 0.34 eV, and may change it by more where the two atoms aren't neighbours or leave their sites."}, "notes": ["Two nearby atoms of unlike elements, from among Si and Ti, were exchanged in a supercell of 72 atoms that repeats every 9.5 Å, and all atoms were relaxed in the fixed cell.", "An element's sites are numbered in the order in which the structure lists them."], "caution": "Some of these results are doubtful; see the notes after them.", "values": {"energy_to_exchange_two_nearby_atoms_eV": 3.69}, "structure": {"cell": {"a": 6.684, "c": 12.157}, "sites": [["Ti", "4a", 0.1713, 0.1713, 0], ["Ti", "8b", 0.0028, 0.3458, 0.2178], ["Ti", "8b", 0.0041, 0.8507, 0.1219], ["Si", "8b", 0.0453, 0.3007, 0.8131], ["Si", "8b", 0.1427, 0.7946, 0.9227]], "relaxed_in": "r²SCAN", "starting_structure": "a calculated one from the Materials Project"}, "ground_state": {"method": "r²SCAN", "program": "dft", "energy_above_hull_meV_per_atom": 0, "magnetic_order": "none"}, "notes_on_the_results": {"notes": ["The cheapest pair is Si2–Ti3 (2.51 Å), whose exchange takes 3.69 eV.", "The exchanged Si ends 1.2 Å from the site that it was given, so the energy is that of what the swap turns into, and not of a plain pair of antisites. The distances that shorten by 0.4 Å or more, to under 3.6 Å, are 1 Si–Ti from 3.40 to 2.50 Å, 1 Si–Ti from 3.51 to 2.56 Å, 1 Si–Ti from 3.20 to 2.70 Å, 2 Si–Ti from 3.60 to 2.79 Å, 1 Ti–Ti from 4.43 to 3.58 Å, 1 Si–Ti from 4.34 to 3.24 Å and 2 more, which may include new bonds. Besides, 1 Si and 1 Ti move by 1.0 to 1.2 Å.", "A learned potential (PET-OMat) gave DFT its first guesses, and found no other low minimum by pushing the atoms around this pair, leaving aside any in which it goes back. Also relaxed: Si1–Ti3 (2.50 Å), 0.45 eV higher; Si1–Ti3 (2.53 Å), 0.65 eV higher; Si2–Ti3 (2.46 Å), 0.74 eV higher; Si1–Ti3 (2.56 Å), 0.86 eV higher; Si2–Ti1 (2.69 Å), 0.99 eV higher. That comparison is only on the relaxation's coarser k-points. Further pairs were relaxed only with that potential, which puts Si2–Ti2 (2.59 Å), Si1–Ti1 (2.57 Å), Si2–Ti2 (2.86 Å) and 6 more higher, though it can misrank them."]}, "run_times": {"this_property": ["The learned potential PET-OMat, relaxations of a supercell with an antisite pair (72 atoms, 15 defect positions): 68 s on 16 vCPUs (AMD EPYC).", "r²SCAN relaxation in a fixed cell, 8 runs (72 atoms, 3×3×3 k-mesh): from 94 s (4 steps) to 5.4 min (spin-polarised, 4 steps) on 16 vCPUs (AMD EPYC), summing to 22 min.", "r²SCAN single point, 13 runs: from 41 s (36 atoms, 300 k-points) to 7.1 min (72 atoms, 3×3×3 k-mesh, spin-polarised) on 16 vCPUs (AMD EPYC), summing to 65 min.", "r²SCAN single point (36 atoms, 54 k-points): 30 s on 4 vCPUs (AMD EPYC).", "Together these used 23 vCPU-hours.", "Its runs, timed or not, include those on the perfect crystal."]}}